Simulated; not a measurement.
{"formula": "Sc4Pt2Zn", "space_group": "R-3m", "property": "relaxed structure and formation energy", "method": {"name": "r²SCAN", "program": "dft", "known_error": "On alloys and other crystals with few anions or none in our tests, it missed measured formation enthalpies by 0.05 eV per atom and volumes by 1.5% on average. Its competing phases and elements may have used any of our builds. Put on one zero, their energies agreed within 0.13 meV per atom in nine of ten, but about one magnetic run in fifty ended in another state."}, "notes": ["A learned potential took the relaxation's first steps, and DFT finished it. No distortion of lower symmetry was looked for, except any that an order of spins or orbitals brings, so the crystal may be unstable against one.", "The values with spin–orbit coupling rest on a further run, with no atom moved. All the others leave it out.", "The hull is built from a list of measured and predicted phases of these elements, in the same method. Most of those were relaxed by a learned potential and then loosely by DFT, which in a few left the potential's cell as it was.", "In our tests the cohesive energies of 22 transition metals missed by 0.4 eV per atom on average, and a compound carries its elements' errors in proportion.", "The states at the Fermi level are averaged over about 0.1 eV.", "A label such as Sc1 counts that element's sites, in the structure's order.", "The formation energy is relative to hcp Sc (ferromagnetic in r²SCAN, unlike the real metal; the moments lower that metal by about 40 meV per Sc atom), fcc Pt and hcp Zn.", "Our list of phases has no other structure of this formula, so none was compared."], "values": {"formation_energy_eV_per_atom": -0.926, "energy_above_hull_meV_per_atom": 31, "cohesive_energy_eV_per_atom": 5.06, "band_gap_eV": 0.0, "states_at_fermi_level_per_eV_per_atom": 0.57, "unenhanced_sommerfeld_coefficient_mJ_per_K2_per_mol_of_atoms": 1.35, "density_g_per_cm3": 7.67, "volume_Å3_per_atom": 19.66, "magnetic_order": "none", "formation_energy_with_spin_orbit_eV_per_atom": -0.93, "band_gap_with_spin_orbit_eV": 0.0, "states_at_fermi_level_with_spin_orbit_per_eV_per_atom": 0.51, "dimensions_of_bonding": 3, "is_polar": false, "nearest_neighbours_Å": {"Sc–Pt": 2.77, "Sc–Zn": 2.86}, "neighbours": {"Sc1": "4 Pt (1 at 2.77 and 3 at 2.86 Å), 1 Zn at 2.87 Å and 6 Sc (3 at 3.17 and 3 at 3.23 Å)", "Sc2": "4 Pt (3 at 2.78 and 1 at 2.87 Å), 3 Zn at 2.86 Å and 6 Sc (3 at 3.23 and 3 at 3.39 Å)", "Pt": "8 Sc at 2.77 to 2.87 Å and 3 Zn at 3.23 Å", "Zn": "8 Sc (6 at 2.86 and 2 at 2.87 Å) and 6 Pt at 3.23 Å"}, "lowest_mixture_of_other_formulas": [{"formula": "Sc2Pt", "space_group": "Pnma", "share_of_atoms": 0.429, "formation_energy_eV_per_atom": -1.047, "structure_is_from": "the Materials Project"}, {"formula": "Sc3PtZn2", "space_group": "P-3m1", "share_of_atoms": 0.286, "formation_energy_eV_per_atom": -0.74, "structure_is_from": "Alexandria"}, {"formula": "Sc3Pt2Zn", "space_group": "P-3m1", "share_of_atoms": 0.286, "formation_energy_eV_per_atom": -1.042, "structure_is_by_analogy": true}], "energy_above_that_mixture_meV_per_atom": 31}, "structure": {"cell": {"a": 4.614, "c": 22.386}, "sites": [["Sc", "6c", 0, 0, 0.1282], ["Sc", "6c", 0, 0, 0.38], ["Pt", "6c", 0, 0, 0.2518], ["Zn", "3a", 0, 0, 0]], "relaxed_in": "r²SCAN", "before_relaxation": {"source": "a calculated one from the Alexandria database", "space_group": "R-3m", "cell": {"a": 4.635, "c": 22.506}, "sites": [["Sc", "6c", 0, 0, 0.1284], ["Sc", "6c", 0, 0, 0.3803], ["Pt", "6c", 0, 0, 0.2516], ["Zn", "3a", 0, 0, 0]]}}, "notes_on_the_results": {"notes": ["No lower state came from starting with parallel spins."]}, "run_times": {"relaxation_and_ground_state": ["The learned potential PET-MAD, first guess at the structure, which DFT may not use (7 atoms): 12 s on 4 vCPUs (AMD EPYC).", "r²SCAN single point, 5 runs (7 atoms): from 6 s (64 k-points, spin-polarised) to 12 s (864 k-points) on 4 vCPUs, summing to 44 s.", "r²SCAN relaxation (7 atoms, 256 k-points, 5 steps): 18 s on 4 vCPUs (Intel Xeon).", "r²SCAN relaxation (7 atoms, 864 k-points, 4 steps): 12 s on 16 vCPUs (Intel Xeon).", "r²SCAN single point with band energies (7 atoms, 392 k-points, bands at 154 k-points): 21 s on 4 vCPUs (Intel Xeon).", "r²SCAN single point with density of states (7 atoms, 196 k-points, 1,568-point k-mesh for the density of states): 11 s on 4 vCPUs (AMD EPYC).", "r²SCAN+SOC single point with density of states (7 atoms, 196 k-points, 1,568-point k-mesh for the density of states): 16 s on 16 vCPUs (AMD EPYC).", "Together these used 15 vCPU-minutes."]}}